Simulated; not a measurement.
{"formula": "Ba4Sr5Zn2", "space_group": "P2/m", "property": "Bader charges", "method": {"name": "r²SCAN, with Bader's analysis of the density", "program": "our DFT code", "known_error": "In our tests on over 100 crystals, our DFT code's and VASP's mean charges of an element differed by 0.01 e in the median, and by about 0.3 e at most, in perchlorates, where our DFT code's match a calculation with all the electrons."}, "notes": ["Sites are numbered by element in the order of the structure's list, and are given only where an element's atoms differ by 0.05 e or more.", "A Bader charge is not an oxidation state: in a salt it's usually smaller, and in an alloy it also counts how the atoms share the space.", "Our own script averages the atoms' charges, and gives any maximum of the density on a bond between two like atoms of a non-metal or metalloid to those atoms.", "The remaining notes are on the crystal's structure and ground state.", "r²SCAN can give a metal moments that are too large, or that the real one lacks, and can choose the wrong order."], "caution": "Some of these results are doubtful; see the notes after them.", "structure": {"cell": {"a": 10.316, "b": 4.306, "c": 13.088, "beta": 99.74}, "sites": [["Ba", "2m", 0.3237, 0, 0.1854], ["Ba", "2m", 0.3305, 0, 0.5739], ["Sr", "1b", 0, 0.5, 0], ["Sr", "2n", 0.0425, 0.5, 0.3387], ["Sr", "2n", 0.3317, 0.5, 0.8784], ["Zn", "2n", 0.405, 0.5, 0.3906]], "relaxed_in": "r²SCAN", "starting_structure": "a calculated one from the Alexandria database"}, "values": {"mean_charges_e": null}, "ground_state": {"method": "r²SCAN", "program": "our DFT code", "energy_above_hull_meV_per_atom": 59, "magnetic_order": "ferromagnetic", "kind_of_order_is_decided_in_this_method": false}, "notes_on_the_results": {"notes": ["A run for this analysis departs from the ground state's: a moment differs by 0.81 μB. So one of the two isn't converged, or they are in different states. For that reason its figures, which follow, don't count as the crystal's values.", "Bader charges, in e, as each element's mean: Ba +0.76, Sr −0.04 and Zn −1.43.", "Where an element's atoms differ, their charges by site are: Ba1 +0.68, Ba2 +0.84, Sr1 −0.48, Sr2 +0.21 and Sr3 −0.15 to +0.02.", "The atoms' regions have mean volumes, in Å³, of: Ba 42.6, Sr 62.5 and Zn 45.0.", "The remaining notes are on the crystal's structure and ground state.", "The magnetic order is undecided, since a rougher run with opposed spins, which are slight within the atomic spheres, ended near or below parallel spins and wasn't followed up.", "A distortion to a lower symmetry shifts atoms by up to 0.07 Å, which is averaged out in the structure that is given."]}, "run_times": {"this_property": ["Our DFT code, r²SCAN single point with Bader charges (11 atoms, 160 k-points, spin-polarised): 16 min on 16 vCPUs (AMD EPYC)."]}}